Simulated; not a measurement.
{"formula": "C5H4ClNO2", "space_group": "P2_1/c", "property": "band gap", "method": {"name": "HSE06, without phonons or spin–orbit coupling, but for the values that name the coupling", "program": "dft", "known_error": ""}, "notes": ["Coordinates of k are in the reciprocal axes of the conventional cell."], "values": {"band_gap_eV": 3.71, "gap_type": "indirect", "valence_top_at": "zone-boundary point k = (0.5, 0.5, 0)", "conduction_bottom_at": "Γ", "least_direct_gap_eV": 3.78, "least_direct_gap_at": "Γ", "band_gap_with_spin_orbit_eV": 3.71}, "structure": {"cell": {"a": 9.203, "b": 4.965, "c": 13.536, "beta": 116.32}, "sites": [["C", "4e", 0.0139, 0.1072, 0.1624], ["C", "4e", 0.0634, 0.6272, 0.6326], ["C", "4e", 0.1577, 0.6024, 0.3858], ["C", "4e", 0.2015, 0.1351, 0.9419], ["C", "4e", 0.2138, 0.7485, 0.6511], ["H", "4e", 0.0928, 0.2625, 0.2136], ["H", "4e", 0.2095, 0.5544, 0.1154], ["H", "4e", 0.2383, 0.7529, 0.3806], ["H", "4e", 0.4669, 0.1776, 0.271], ["O", "4e", 0.0719, 0.2215, 0.4324], ["O", "4e", 0.3572, 0.0984, 0.2511], ["N", "4e", 0.3571, 0.6494, 0.705], ["Cl", "4e", 0.3843, 0.225, 0.5193]], "relaxed_in": "r²SCAN+rVV10", "starting_structure": "a measured one from the Crystallography Open Database"}, "ground_state": {"method": "r²SCAN+rVV10", "program": "dft", "energy_above_hull_meV_per_atom": 490, "band_gap_eV": 2.9, "magnetic_order": "none"}, "notes_on_the_results": {"notes": ["Spin–orbit coupling doesn't change the gap in r²SCAN on this structure, and so is taken not to change HSE06's.", "The remaining notes are on the crystal's structure and ground state.", "Its volume ends 8% smaller than in the measured structure from which it began. The calculation leaves out thermal and zero-point expansion.", "Another structure of this formula, in space group P2_1/c too, made of separate C₅H₄O₂NCl molecules whose atoms are bonded differently, lies 214 meV per atom below the crystal."]}, "run_times": {"this_property": ["HSE06 single point with band energies (52 atoms, 18 k-points, bands at 7 k-points): 31 s on 16 vCPUs (AMD EPYC).", "r²SCAN single point, 2 runs (52 atoms): 4 s (18 k-points) and 14 s (80 k-points) on 16 vCPUs (AMD EPYC).", "r²SCAN single point with band energies, 2 runs (52 atoms, 18 k-points): 7 s (bands at 25 k-points) and 19 s (bands at 61 k-points) on 16 vCPUs (AMD EPYC).", "r²SCAN+SOC single point with band energies (52 atoms, 18 k-points, with a search for the band edges over many further k-points): 39 s on 16 vCPUs (Intel Xeon).", "Together these used 30 vCPU-minutes.", "Of these, the runs added for a study of the band edges with spin–orbit coupling (methods run: r²SCAN, r²SCAN+SOC) used 22 vCPU-minutes.", "A calculation may also rest on runs that weren't added for it."]}}